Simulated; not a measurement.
{"formula": "Na3Dy2YTe6", "space_group": "C2/m", "property": "band gap", "method": {"name": "HSE06, without phonons or spin–orbit coupling, but for the values that name the coupling", "program": "our DFT code", "known_error": "In our tests on six semiconductors with 4f electrons in the core, HSE06's gap was narrower than the measured one, mostly an edge of absorption, by 0.35 eV on average and by up to 0.6."}, "notes": ["HSE06's band edges were sought on its k-mesh, at points where the ground state's bands lie at or near their edges, and where its own levels pointed to a narrower gap. So a place that symmetry doesn't fix is usually taken from those bands, and is only rough.", "Real 4f levels can lie within the gap, and absorb light below it.", "Coordinates of k are in the reciprocal axes of the conventional cell.", "The remaining notes are on the crystal's structure and ground state.", "Dy is calculated as trivalent, with its 4f electrons held in the core, so their moment and levels are left out. Its PAW file is pslibrary's, regenerated with an added f projector that was set by agreement with VASP.", "The ground state's values with spin–orbit coupling are our DFT code's without it, plus the changes that VASP finds in r²SCAN, since our DFT code can't add it with our PAW files that hold 4f electrons in the core."], "caution": "The crystal's structure or ground state is in some doubt; see the notes after the results.", "structure": {"cell": {"a": 7.604, "b": 13.167, "c": 7.847, "beta": 108.84}, "sites": [["Na", "2a", 0, 0, 0], ["Na", "4g", 0, 0.3336, 0], ["Dy", "4h", 0, 0.1667, 0.5], ["Y", "2d", 0, 0.5, 0.5], ["Te", "4i", 0.2446, 0, 0.7354], ["Te", "8j", 0.2455, 0.333, 0.7354]], "relaxed_in": "r²SCAN+rVV10", "starting_structure": "a calculated one from the Alexandria database"}, "values": {"band_gap_eV": 1.79, "gap_type": "indirect", "valence_top_at": "Γ", "conduction_bottom_at": "zone-boundary point k = (0, 1, 0)", "least_direct_gap_eV": 2.46, "least_direct_gap_at": "near k = (0.01, 0.8, 0)", "band_gap_with_spin_orbit_eV": 1.49, "least_direct_gap_with_spin_orbit_eV": 2.33}, "ground_state": {"method": "r²SCAN+rVV10", "program": "our DFT code", "energy_above_hull_meV_per_atom": 0, "band_gap_eV": 1.45, "band_gap_with_spin_orbit_eV": 1.15, "magnetic_order_without_4f_moments": "none"}, "notes_on_the_results": {"notes": ["The gap with spin–orbit coupling is HSE06's, less the 0.30 eV that the coupling takes from the gap in VASP's r²SCAN on this structure. That is only an estimate, and may be too wide, since VASP's band edges weren't searched for. The least direct gap with it is estimated in the same way. The coupling can't be added in our DFT code, since our PAW files with 4f electrons in the core are only scalar-relativistic.", "The remaining notes are on the crystal's structure and ground state.", "The ground state's band edges weren't searched for again with spin–orbit coupling, so its gap with that may be too wide."]}, "run_times": {"this_property": ["Our DFT code, HSE06 single point with band energies (12 atoms, 36 k-points, bands at 5 k-points): 5.4 min on 16 vCPUs (Intel Xeon)."]}}